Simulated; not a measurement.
{"formula": "LiHfSbS4", "space_group": "Imma", "property": "spin–orbit splittings at the band edges", "method": {"name": "r²SCAN with spin–orbit coupling", "program": "dft", "known_error": "In our tests on 11 semiconductors with no atom heavier than tellurium, r²SCAN's split-off energies were typically 5% under the measured ones (in Carrier and Wei, arXiv:cond-mat/0403409), while its gaps are usually too narrow, and its spin splittings have had only one test against measurement (Sakano et al., arXiv:1205.3005)."}, "notes": ["The bands, and so the gap, were made self-consistent with spin–orbit coupling, with no atom moved.", "The crystal has an inversion, which with time reversal keeps every level twofold, so no band's spins are split.", "Coordinates of k are in the reciprocal axes of the conventional cell."], "caution": "The crystal's structure or ground state is in some doubt; see the notes after the results.", "structure": {"cell": {"a": 7.47, "b": 7.731, "c": 11.082}, "sites": [["Li", "4e", 0, 0.25, 0.6257], ["Hf", "4c", 0.25, 0.25, 0.25], ["Sb", "4a", 0, 0, 0], ["S", "8h", 0, 0.0215, 0.2447], ["S", "8i", 0.2468, 0.25, 0.4785]], "relaxed_in": "r²SCAN", "starting_structure": "a calculated one from the Alexandria database"}, "values": {"r²SCAN_gap_without_the_coupling_eV": 0.84, "r²SCAN_gap_with_the_coupling_eV": 0.84, "valence_top_at": "zone-boundary point k = (0, 0, 1)", "conduction_bottom_at": "Γ", "valence_spin_splitting_meV": 0, "valence_spin_splitting_coefficient_α_eV_Å": 0, "conduction_spin_splitting_meV": 0, "conduction_spin_splitting_coefficient_α_eV_Å": 0}, "ground_state": {"method": "r²SCAN", "program": "dft", "energy_above_hull_meV_per_atom": 13, "magnetic_order": "none"}, "notes_on_the_results": {"notes": ["Without the coupling, neither edge is a threefold level that lies clear of the other bands, so no split-off energy is given.", "The remaining notes are on the crystal's structure and ground state.", "Without spin–orbit coupling, a narrow gap in r²SCAN of a compound of Sb, Te, Hg or Tl can be too wide as well as too narrow."]}, "run_times": {"this_property": ["r²SCAN+SOC single point with band energies (14 atoms, 3×3×3 k-mesh, with a search for the band edges over many further k-points): 10 s on 16 vCPUs (AMD EPYC)."]}}